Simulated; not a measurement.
{"formula": "CrPtB", "space_group": "Cmcm", "property": "magnetic ground state among collinear orders", "method": {"name": "r²SCAN", "program": "dft", "known_error": "On metals of V to Ni other than oxides and halides in our tests, it told rightly whether a magnet has a net moment or is an antiferromagnet in 82 of 96, made strong magnets' net moments 14% too large on average, and gave moments to 13 of 22 that have no magnetic order. Its competing phases and elements may have used any of our builds. Put on one zero, their energies agreed within 0.13 meV per atom in nine of ten, but about one magnetic run in fifty ended in another state."}, "notes": ["The moments are spins alone, and a site's is that within a sphere whose radius is about 0.4 of its atom's shortest bond.", "The values with spin–orbit coupling rest on a further run, with no atom moved and the spins started along c. All the others leave it out.", "r²SCAN puts the magnetic metals Cr, Fe and Co too low in energy beside many of their compounds, so one that has been made can seem unstable, most of all where that element is among its competing phases.", "Plain r²SCAN's moments in the antiferromagnetic metals that we tested were about right where the measured ones are large, but 1 to 2 μB too high where those are about 2 μB or less. Plain r²SCAN also gives moments, small or large, to many metals that have no magnetic order."], "caution": "Some of these results are doubtful; see the notes after them.", "structure": {"cell": {"a": 3.346, "b": 13.866, "c": 2.923}, "sites": [["Cr", "4c", 0, 0.0778, 0.25], ["Pt", "4c", 0, 0.3115, 0.25], ["B", "4c", 0, 0.4662, 0.25]], "relaxed_in": "r²SCAN", "starting_structure": "a calculated one from the Alexandria database"}, "values": {"magnetic_order": "antiferromagnetic", "kind_of_order_is_decided_in_this_method": true, "net_moment_μB_per_formula_unit": 0.0, "site_moments_μB": {"Cr": [2.3, -2.3], "Pt": [0.15, -0.15], "B": [0.03, -0.03]}, "with_spin_orbit": {"sizes_of_spin_moments_μB": {"Cr": 2.29}}, "without_it_on_the_same_k_points": {"sizes_of_spin_moments_μB": {"Cr": 2.3}}, "list_of_orders": [{"order": "the ground state's order (spins opposed in all of the Cr–Cr pairs at 2.61 Å, none at 3.35 Å and all at 5.27 Å)", "energy_meV_per_magnetic_atom": -228}, {"order": "spins opposed in all of the Cr–Cr pairs at 2.61 Å, none at 3.35 Å and none at 5.27 Å", "energy_meV_per_magnetic_atom": -178}, {"order": "spins opposed in half of the Cr–Cr pairs at 2.61 Å, none at 3.35 Å and half at 5.27 Å", "energy_meV_per_magnetic_atom": -165}, {"order": "spins opposed in half of the Cr–Cr pairs at 2.61 Å, all at 3.35 Å and half at 5.27 Å", "energy_meV_per_magnetic_atom": -161}, {"order": "parallel spins", "energy_meV_per_magnetic_atom": 0}]}, "ground_state": {"method": "r²SCAN", "program": "dft", "energy_above_hull_meV_per_atom": 44}, "notes_on_the_results": {"notes": ["By their coarse meshes of k-points, the list's energies can be several meV off.", "Spins are opposed in all of the Cr–Cr pairs at 2.61 Å and in none at 2.92 Å. The spins form alternating (010) layers, 2.2 to 4.8 Å apart.", "This is the lowest state found from 31 collinear starts. The list's distances and energies, per Cr, are from rougher runs with fewer k-points, on one structure close to the final one. With the two compared states relaxed and with the full k-points, this state lies 178 meV per Cr below parallel spins. The list leaves out further states, from −35 up."]}}